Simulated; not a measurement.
{"formula": "ZnIn2Cl8", "space_group": "C2/m", "property": "refractive index and optical absorption", "method": {"name": "r²SCAN+rVV10 by independent particles, moved to HSE06's gap, without excitons, local fields, phonons or spin–orbit coupling", "program": "dft", "known_error": "In our tests on 54 crystals with direct gaps over 1.2 eV, it missed the refractive index measured below the gap by 3% on average, while Abbe numbers were about a quarter too high, and absorption near the edge was often only half the measured."}, "notes": ["Local fields would lower the index and the absorption most for light polarised perpendicular to its layers. In our tests on four layered semiconductors, that index less the one within the layers was 0.2 to 0.6 too high, so a large birefringence may be half the real one, and a small one many times too small or of the wrong sign.", "The onsets rest on HSE06's gap, which is too narrow in such halides, and leave out excitons, which lower a real edge and so take back part of that error. In our tests on five, that gap lay from 1.5 eV under the measured edge of absorption to 0.3 above it.", "The remaining notes are on the crystal's structure and ground state.", "The gap of a halide in r²SCAN+rVV10 is typically 25 to 35% too narrow, by our tests."], "structure": {"cell": {"a": 12.391, "b": 7.473, "c": 6.213, "beta": 108.67}, "sites": [["Zn", "2a", 0, 0, 0], ["In", "4h", 0, 0.2582, 0.5], ["Cl", "4i", 0.1247, 0, 0.7498], ["Cl", "4i", 0.3739, 0, 0.2659], ["Cl", "8j", 0.1146, 0.2315, 0.2441]], "relaxed_in": "r²SCAN+rVV10", "starting_structure": "a calculated one from the Alexandria database"}, "values": {"refractive_index_at_long_wavelengths": 1.84, "electronic_permittivity": 3.38, "refractive_index_at_589_nm": 1.87, "refractive_index_at_589_nm_by_polarisation": {"at 37° from a": 1.85, "along b": 1.87, "at 19° from c": 1.9}, "birefringence_at_long_wavelengths": 0.045, "birefringence_at_589_nm": 0.05, "abbe_number": 36, "onset_of_direct_absorption_at_1_per_μm_eV": 4.59, "onset_above_band_gap_eV": 0.32, "onset_of_direct_absorption_at_10_per_μm_eV": 6.08, "direct_absorption_at_589_nm_per_μm": 0, "efficiency_of_an_ideal_solar_cell_0.5_μm_thick_by_direct_absorption_percent": 0.0}, "ground_state": {"method": "r²SCAN+rVV10", "program": "dft", "energy_above_hull_meV_per_atom": 32, "magnetic_order": "none"}, "notes_on_the_results": {"notes": ["Every transition is moved up by 0.88 eV, which makes the least direct gap 4.35 eV, as in HSE06. The band gap in HSE06 is 4.27 eV, and without phonons nothing is absorbed between the two.", "The transition across r²SCAN+rVV10's least direct gap, at Γ, is forbidden or nearly so: its Kane energy 2|p|²/m is under 0.01 eV. The first transition at that point whose mean Kane energy is 1 eV or more lies 0.50 eV higher.", "Some polarisation reaches 1 per μm at 4.48 eV, and at 4.83 eV all of them do, a spread of 0.35 eV. The first polarisation lies at 36° from a and the last at 12° from c, 85° apart.", "Up to 11 eV, the mean ε₂, smoothed by 0.1 eV, has a peak of 4.6 at 8.5 eV."]}, "run_times": {"this_property": ["HSE06 single point with band energies (11 atoms, 3×3×3 k-mesh, bands at 6 k-points): 10 s on 16 vCPUs (Intel Xeon).", "r²SCAN+rVV10 single point with independent-particle optics (11 atoms, 64 k-points, 98 bands, k·p interpolation between the k-points): 49 s on 4 vCPUs (Intel Xeon).", "r²SCAN+rVV10 single point with independent-particle optics (11 atoms, 64 k-points, 1 k-point for the optics, 23 empty bands): 25 s on 4 vCPUs (Intel Xeon).", "Together these used 7.6 vCPU-minutes."]}}